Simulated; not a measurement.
{"material": "amorphous SiO₂/largely crystalline HfO₂ with an oxide layer of 50% Ag and 50% Sn", "family": "dipole layers between amorphous silica and largely crystalline hafnia", "design": {"dopant": "Ag", "codopant": "Sn", "share": 50}, "added_cations_1e14_per_cm2": {"Ag": 3.63, "Sn": 3.63}, "method": "Learned potentials made this structure. NEP89 quenched the two films, and PET-MAD relaxed them, and then, with every mass set to 25 u, melted the middle of the stack at 5000 K, held it at 3200 K for 4.5 ps, cooled it to 1400 K in 9 ps and then to 100 K, and relaxed it. r²SCAN at 500 eV (PAW, Γ point, dipole correction) then relaxed it for up to 12 steps, towards 0.12 eV/Å. Atoms tagged 0 stayed where the potentials put them, and those tagged 2 moved as one body. The undoped stacks' and crystalline oxides' values were calculated beforehand in the DFT code, with the same PAW files. A threshold shift is the vacuum step of a blank, which is the same stack with a layer of HfO₂, less this stack's.", "check_against_measurements": "This method missed its check: for six elements, differences between mean shifts were 0.32 V off, where 0.25 was allowed and predicting no change gives 0.44. That supports a large change's direction, and not its size. The other quantities are unchecked. No measured shift was compared for Ag. No measured shift was compared for Sn.", "limits": "There is no silicon channel, gate metal or fixed charge, and the layer was put at the interface by hand. The potentials have no explicit long-range electrostatics. PET-MAD's energies favour large dipoles more than r²SCAN's do, so it probably exaggerates differences between layers. The slab's free faces can set its gap. The melt's height is fixed by an assumed volume for each oxide, which the added thickness mostly repeats.", "note": "This is one small glass. Its step scatters from glass to glass by 0.6 to 1.2 V, depending on the layer, so only the mean of many is a prediction. A state's shares are as the DFT code divides it among the atoms, and another division would give other shares.", "zero_of_the_shifts": "The blank only adds HfO₂ to HfO₂, which should shift nothing, yet its vacuum step lies 0.26 ± 0.05 V from that of the stack with no layer, for an unknown cause. So the zero of these shifts is unsure by about that much, and those from the blank were mostly more negative than the measured ones.", "threshold_shift_of_all_cells_V": {"mean": -0.548, "standard_error": 0.089, "cells": 108, "mean_from_the_stack_with_no_layer": -0.274}, "r2SCAN": {"vacuum_step_hafnia_less_silica_eV": 0.802, "slab_gap_eV": 1.074, "highest_filled_state_shares": {"O": 0.48, "Si": 0.0, "Hf": 0.02, "Sn": 0.0, "Ag": 0.49}, "lowest_empty_state_shares": {"O": 0.53, "Si": 0.04, "Hf": 0.01, "Sn": 0.17, "Ag": 0.25}, "threshold_shift_V": -1.892, "largest_force_left_eV_per_angstrom": 0.333, "dopants": {"Ag": {"effective_coordination_number": 3.33, "oxygen_bond_angstrom": 2.375, "share_of_its_oxygens_on_Si": 0.42, "share_of_its_oxygens_on_Hf": 0.42}, "Sn": {"effective_coordination_number": 4.74, "oxygen_bond_angstrom": 2.012, "share_of_its_oxygens_on_Si": 0.18, "share_of_its_oxygens_on_Hf": 0.65}}, "Si_O_Si_bridges": 46, "oxygens_on_one_Si": 4, "O_O_bonds": 0}, "structure_from_the_learned_potentials": {"cell_angstrom": [10.5, 10.5, 29.0], "elements": "O O O Si O O Si Si O O O O O O Si O O Si Si O O O Si O O Si Si Si Si O O O Si Si O O O O O O O O O Si O Si O O O O O O Si Si Si O Si O Si O Si O O Si O Si Si O O O O O O O Hf Hf O O O Hf O O O Hf O Hf Hf O O O O Hf O Hf O O Hf O Hf O Hf O O Hf O Hf O O O O O O Hf O O O O Hf Hf Hf O O O O O Hf O Hf O O O Hf Hf Hf O O Hf O Hf O O O O O Sn Ag O O O O Sn Sn Ag Ag Sn Ag O O O O O O", "tags": "010101000100110001111001111100000010100001110011001100111000000011110011212111122111122221111111211112222122122221112211222111121211211221221121111111111111111111", "positions_angstrom": [[1.491, 1.993, 8.857], [2.303, 4.372, 10.168], [9.067, 2.102, 5.351], [4.834, 9.02, 11.645], [9.126, 8.83, 7.509], [5.058, 8.243, 10.224], [10.117, 4.784, 8.233], [3.852, 3.66, 6.52], [1.049, 8.034, 7.576], [6.355, 9.1, 12.248], [8.272, 7.332, 5.509], [5.706, 0.946, 8.078], [7.282, 2.161, 9.776], [0.25, 10.149, 9.071], [5.2, 6.271, 7.135], [8.322, 10.027, 5.314], [3.523, 3.583, 8.08], [0.788, 0.941, 9.882], [2.127, 4.6, 11.776], [0.694, 3.849, 12.065], [8.353, 7.542, 18.66], [2.605, 4.09, 5.608], [10.39, 8.672, 8.512], [1.839, 0.426, 11.001], [8.981, 6.839, 12.342], [7.298, 2.483, 11.378], [7.505, 10.05, 11.551], [10.008, 3.438, 11.038], [1.323, 4.971, 5.982], [8.034, 4.657, 5.705], [4.728, 7.453, 6.129], [4.507, 6.543, 8.582], [7.152, 0.854, 8.829], [3.943, 8.838, 6.425], [2.488, 7.741, 10.072], [4.949, 4.838, 6.43], [10.024, 4.548, 9.813], [9.481, 3.463, 7.529], [6.614, 1.457, 5.632], [8.233, 0.871, 7.61], [0.058, 4.29, 5.243], [7.296, 10.088, 9.882], [3.243, 1.35, 13.077], [3.84, 7.862, 9.212], [1.112, 4.947, 7.611], [1.286, 8.006, 5.963], [10.132, 1.872, 10.556], [3.599, 2.216, 10.423], [4.82, 10.1, 5.998], [6.773, 6.34, 7.396], [8.533, 3.49, 11.7], [9.839, 7.817, 9.855], [9.26, 3.594, 5.912], [5.319, 1.043, 6.488], [2.715, 3.03, 9.345], [3.544, 8.344, 12.387], [3.267, 1.06, 11.518], [9.29, 6.03, 7.594], [9.034, 8.709, 5.884], [0.013, 8.662, 5.235], [8.076, 6.075, 6.512], [2.578, 8.879, 5.575], [1.52, 6.485, 5.486], [8.101, 0.973, 5.988], [8.937, 9.39, 11.806], [2.212, 7.678, 11.686], [9.761, 8.023, 11.539], [0.779, 8.358, 12.012], [3.565, 8.89, 8.004], [4.25, 2.17, 6.092], [4.479, 0.021, 11.24], [7.492, 1.039, 12.138], [6.958, 5.392, 23.059], [8.608, 0.061, 18.569], [4.245, 5.629, 23.158], [4.665, 8.855, 19.397], [2.459, 0.771, 16.27], [4.635, 3.359, 14.89], [2.867, 1.092, 19.373], [4.362, 1.726, 23.198], [8.269, 0.278, 23.2], [3.014, 8.961, 18.283], [0.289, 1.818, 17.794], [9.249, 5.624, 19.446], [5.815, 6.206, 12.833], [7.027, 7.32, 22.372], [1.463, 3.585, 21.589], [5.324, 7.342, 23.591], [0.043, 3.51, 23.178], [2.474, 4.11, 19.999], [0.441, 8.911, 17.671], [1.629, 0.229, 18.011], [7.883, 5.276, 17.846], [7.476, 3.97, 16.449], [8.308, 1.315, 20.861], [0.664, 10.219, 19.874], [9.62, 9.1, 22.994], [2.732, 6.809, 20.09], [3.994, 5.179, 19.434], [8.071, 3.882, 20.164], [9.606, 9.016, 19.436], [8.086, 8.078, 23.765], [8.372, 6.202, 21.227], [9.236, 5.129, 22.752], [5.753, 1.976, 21.765], [4.586, 1.97, 18.974], [2.776, 2.136, 22.116], [4.956, 5.416, 21.344], [7.698, 2.383, 17.698], [2.391, 5.042, 22.595], [3.04, 0.018, 23.358], [8.545, 9.033, 21.283], [6.447, 3.898, 21.61], [5.25, 1.339, 17.221], [3.447, 9.489, 21.029], [5.408, 3.623, 19.81], [10.319, 6.789, 23.238], [4.235, 8.956, 22.828], [1.675, 7.282, 18.363], [6.76, 7.031, 17.502], [4.693, 3.677, 23.673], [5.553, 0.037, 23.318], [8.081, 3.316, 22.657], [0.422, 5.843, 17.62], [5.78, 0.231, 19.607], [9.108, 2.211, 19.221], [0.195, 7.276, 19.873], [9.447, 1.821, 22.535], [7.499, 0.094, 15.654], [0.268, 0.372, 23.145], [2.087, 3.87, 15.762], [2.31, 1.991, 14.768], [6.889, 0.136, 21.692], [0.445, 3.874, 17.055], [7.722, 7.243, 15.503], [2.939, 7.37, 23.054], [1.749, 0.24, 21.625], [6.032, 8.948, 17.681], [1.355, 6.847, 21.846], [5.86, 8.79, 21.425], [0.289, 1.973, 20.981], [0.099, 5.146, 21.196], [0.897, 8.816, 21.961], [3.874, 3.571, 17.931], [5.277, 4.32, 13.244], [5.972, 1.486, 14.839], [5.381, 6.924, 19.046], [7.181, 4.438, 14.316], [10.187, 3.888, 18.925], [5.752, 5.405, 16.492], [6.896, 0.285, 17.558], [3.884, 4.633, 16.33], [9.282, 8.859, 16.105], [9.258, 1.01, 15.05], [7.577, 6.358, 13.766], [7.309, 7.738, 9.306], [3.169, 6.065, 17.556], [5.924, 3.089, 11.888], [0.511, 1.808, 14.402], [1.981, 6.166, 12.108], [9.36, 3.948, 15.958], [3.331, 4.123, 12.707]]}, "structure_after_r2SCAN": {"cell_angstrom": [10.5, 10.5, 29.0], "elements": "O O O Si O O Si Si O O O O O O Si O O Si Si O O O Si O O Si Si Si Si O O O Si Si O O O O O O O O O Si O Si O O O O O O Si Si Si O Si O Si O Si O O Si O Si Si O O O O O O O Hf Hf O O O Hf O O O Hf O Hf Hf O O O O Hf O Hf O O Hf O Hf O Hf O O Hf O Hf O O O O O O Hf O O O O Hf Hf Hf O O O O O Hf O Hf O O O Hf Hf Hf O O Hf O Hf O O O O O Sn Ag O O O O Sn Sn Ag Ag Sn Ag O O O O O O", "tags": "010101000100110001111001111100000010100001110011001100111000000011110011212111122111122221111111211112222122122221112211222111121211211221221121111111111111111111", "positions_angstrom": [[1.491, 1.993, 8.857], [2.277, 4.392, 10.129], [9.067, 2.102, 5.351], [4.849, 9.052, 11.617], [9.126, 8.83, 7.509], [5.056, 8.21, 10.238], [10.117, 4.784, 8.233], [3.852, 3.66, 6.52], [1.049, 8.034, 7.576], [6.364, 9.13, 12.226], [8.272, 7.332, 5.509], [5.706, 0.946, 8.078], [7.337, 2.215, 9.684], [0.262, 10.158, 9.081], [5.2, 6.271, 7.135], [8.322, 10.027, 5.314], [3.523, 3.583, 8.08], [0.8, 0.943, 9.895], [2.11, 4.648, 11.731], [0.654, 3.985, 12.04], [8.495, 7.975, 18.234], [2.605, 4.09, 5.608], [10.39, 8.672, 8.512], [1.886, 0.447, 10.993], [8.812, 6.894, 12.112], [7.288, 2.533, 11.282], [7.5, 10.094, 11.5], [10.002, 3.465, 11.038], [1.323, 4.971, 5.982], [8.034, 4.657, 5.705], [4.728, 7.453, 6.129], [4.507, 6.543, 8.582], [7.152, 0.854, 8.829], [3.943, 8.838, 6.425], [2.485, 7.781, 10.073], [4.949, 4.838, 6.43], [10.001, 4.559, 9.803], [9.481, 3.463, 7.529], [6.614, 1.457, 5.632], [8.233, 0.871, 7.61], [0.058, 4.29, 5.243], [7.278, 10.105, 9.86], [3.423, 1.371, 13.002], [3.843, 7.869, 9.216], [1.112, 4.947, 7.611], [1.286, 8.006, 5.963], [10.179, 1.895, 10.595], [3.624, 2.237, 10.363], [4.82, 10.1, 5.998], [6.773, 6.34, 7.396], [8.522, 3.516, 11.662], [9.924, 7.816, 9.835], [9.26, 3.594, 5.912], [5.319, 1.043, 6.488], [2.697, 3.043, 9.329], [3.528, 8.45, 12.381], [3.34, 1.07, 11.447], [9.29, 6.03, 7.594], [9.034, 8.709, 5.884], [0.013, 8.662, 5.235], [8.076, 6.075, 6.512], [2.578, 8.879, 5.575], [1.52, 6.485, 5.486], [8.101, 0.973, 5.988], [8.96, 9.472, 11.74], [2.213, 7.734, 11.69], [9.746, 8.077, 11.464], [0.753, 8.33, 12.041], [3.565, 8.89, 8.004], [4.25, 2.17, 6.092], [4.521, 0.024, 11.103], [7.409, 1.098, 12.05], [7.103, 5.83, 22.674], [8.77, 0.459, 18.178], [4.391, 6.067, 22.774], [4.786, 9.314, 19.022], [2.742, 1.22, 15.969], [4.674, 3.627, 14.757], [3.02, 1.537, 18.979], [4.507, 2.164, 22.814], [8.415, 0.715, 22.816], [3.143, 9.403, 17.901], [0.447, 2.256, 17.385], [9.337, 6.033, 19.076], [5.812, 6.278, 12.554], [7.172, 7.757, 21.988], [1.609, 4.023, 21.205], [5.469, 7.78, 23.207], [0.188, 3.947, 22.793], [2.627, 4.537, 19.606], [0.583, 9.352, 17.283], [1.775, 0.658, 17.654], [7.863, 5.682, 17.531], [7.482, 4.295, 16.217], [8.461, 1.733, 20.477], [0.784, 10.682, 19.482], [9.765, 9.537, 22.609], [2.854, 7.248, 19.699], [4.135, 5.629, 19.086], [8.267, 4.303, 19.8], [9.749, 9.429, 19.07], [8.231, 8.515, 23.381], [8.518, 6.64, 20.843], [9.381, 5.567, 22.368], [5.898, 2.414, 21.381], [4.732, 2.434, 18.602], [2.921, 2.574, 21.732], [5.101, 5.854, 20.959], [7.88, 2.769, 17.413], [2.537, 5.48, 22.211], [3.186, 0.456, 22.973], [8.69, 9.471, 20.899], [6.593, 4.336, 21.226], [5.47, 1.874, 16.834], [3.582, 9.933, 20.642], [5.576, 4.059, 19.434], [10.464, 7.227, 22.854], [4.38, 9.394, 22.443], [1.793, 7.713, 17.964], [6.857, 7.486, 17.153], [4.838, 4.114, 23.288], [5.699, 0.475, 22.934], [8.226, 3.754, 22.272], [0.592, 6.284, 17.115], [5.915, 0.676, 19.198], [9.357, 2.613, 18.885], [0.319, 7.689, 19.46], [9.592, 2.259, 22.151], [7.553, 0.537, 15.268], [0.413, 0.809, 22.761], [2.176, 4.351, 15.405], [2.486, 2.441, 14.505], [7.035, 0.574, 21.308], [0.478, 4.329, 16.59], [7.798, 7.712, 15.137], [3.084, 7.807, 22.669], [1.894, 0.678, 21.24], [6.146, 9.404, 17.276], [1.5, 7.284, 21.462], [6.005, 9.228, 21.04], [0.421, 2.437, 20.574], [0.241, 5.577, 20.799], [1.042, 9.253, 21.577], [4.081, 4.06, 17.56], [5.314, 4.382, 13.072], [5.391, 1.099, 14.602], [5.502, 7.385, 18.673], [7.199, 4.566, 14.027], [10.314, 4.351, 18.479], [5.85, 5.904, 15.948], [7.058, 0.73, 17.201], [3.967, 5.126, 15.977], [9.41, 9.332, 15.739], [9.353, 1.428, 14.716], [7.501, 6.508, 13.67], [6.943, 6.646, 10.337], [3.342, 6.568, 17.183], [5.91, 3.247, 11.622], [0.663, 2.228, 14.228], [2.107, 6.207, 12.107], [9.315, 4.438, 15.586], [3.298, 4.05, 12.612]]}, "run_times": ["melt and quench of 2 cells with the learned potential PET-MAD, 64 runs (162 atoms): 2,588 to 4,811 s each on 4 vCPUs (AMD EPYC, Intel Xeon).", "r²SCAN relaxation, 127 runs (162 atoms): 123 to 1,212 s each on 16 vCPUs (AMD EPYC, Intel Xeon).", "HSE06 single point, 3 runs (162 atoms): 427 to 565 s each on 16 vCPUs (AMD EPYC)."]}